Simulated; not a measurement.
{"formula": "YbNiAl2", "space_group": "Cmcm", "property": "orbital make-up of the electronic states", "method": {"name": "r²SCAN, with Löwdin's projections of the states", "program": "our DFT code", "known_error": "In our tests on 61 crystals, our DFT code and VASP agreed within 0.05 eV on a centre and 1 point on a share nine times in ten, but another choice of orbitals often changes a share by 10 to 60% of itself, and typically moves a centre by 0.1 eV, or by 0.3 for an early metal's d and 0.7 for a metal's p."}, "notes": ["Our DFT code projects the states on free atoms' orbitals, made orthogonal by Löwdin's method, and our own script averages over energy, so counts and shares are approximate.", "A shell's centre is the mean energy of the middle 80% of its filled states, over all its element's atoms, and its marks are the means around their 10% and 90% points. Its count includes its share of the bonds, so a formally empty shell has one too.", "Energies are from the Fermi level, and states are counted down to −12 eV, or −17 for Yb 5d and Al 3p. A shell may have gaps between its marks, so its centre is a mean and needn't be a level. Weight in a distant band can pull a mark far out, and the centre too.", "Densities of states are of both spins, and are converged to about 5%, except beside narrow peaks and in dips. Those at the Fermi level are averaged over about 0.1 eV, so beside a steep edge they take in its tail.", "The rest of the states lies in shells that aren't named, such as most elements' outer s, or in no orbital, as between the atoms. Most metals' empty p shells aren't projected on, so their neighbours' counts and shares take in part of that weight.", "The d shell of Yb is wide enough to take in part of the neighbours' states, so its weight in the filled states and at the Fermi level can be too high.", "These states are calculated without spin–orbit coupling, which would split Yb 4f.", "The remaining notes are on the crystal's structure and ground state.", "r²SCAN binds trivalent Yb too weakly, by about 0.6 eV for each Yb atom beyond its usual error, and divalent YbCl₂ by 0.4, in our tests against measurement. It also puts Yb's filled 4f levels too high, which narrows the gap of a compound of divalent Yb or closes it."], "caution": "The crystal's structure or ground state is in some doubt; see the notes after the results.", "values": {"filled_shells": {"Yb 5d": {"electrons_per_atom": 2.1, "centre_eV": -2.99, "lower_mark_eV": -6.9, "upper_mark_eV": -0.4}, "Yb 4f": {"electrons_per_atom": 13.6, "centre_eV": -0.63, "lower_mark_eV": -1.0, "upper_mark_eV": -0.3}, "Ni 3d": {"electrons_per_atom": 8.9, "centre_eV": -2.16, "lower_mark_eV": -3.2, "upper_mark_eV": -1.2}, "Al 3p": {"electrons_per_atom": 2.2, "centre_eV": -2.9, "lower_mark_eV": -6.4, "upper_mark_eV": -0.5}}, "states_at_the_fermi_level_per_eV_per_atom": 1.26, "mean_states_per_eV_per_atom_in_ranges_from_the_fermi_level": {"−1.5 to 0 eV": 2.85, "−0.3 to 0 eV": null, "0 to 0.3 eV": 0.68, "0 to 1.5 eV": 0.37}, "shares_at_the_fermi_level_percent": {"Yb 4f": 62, "Al 3p": 16, "Yb 5d": 11, "Ni 3d": 6, "the rest": 4}, "states_at_the_fermi_level_per_eV_per_atom_of_its_element": {"Yb 5d": 0.56, "Yb 4f": 3.14, "Ni 3d": 0.32, "Al 3p": 0.4}}, "structure": {"cell": {"a": 4.012, "b": 10.07, "c": 6.962}, "sites": [["Yb", "4c", 0, 0.0556, 0.25], ["Ni", "4c", 0, 0.7817, 0.25], ["Al", "8f", 0, 0.3375, 0.0558]], "relaxed_in": "r²SCAN", "starting_structure": "a measured one from the Crystallography Open Database"}, "ground_state": {"method": "r²SCAN", "program": "our DFT code", "energy_above_hull_meV_per_atom": 0, "magnetic_order": "antiferromagnetic", "kind_of_order_is_decided_in_this_method": false}, "notes_on_the_results": {"notes": ["No value is given for the mean density of states from −0.3 to 0 eV, since the k-mesh may be too coarse for it.", "Within 1.5 eV of the Fermi level the density of states, per eV and atom and averaged over about 0.1 eV, is highest (7.46) at −0.70 eV. It stays above half of that from −0.88 to −0.53 eV. Within 1.5 eV of the Fermi level it is lowest (0.17) at +1.10 eV.", "The remaining notes are on the crystal's structure and ground state.", "The magnetic order is undecided, since the lowest states are too close to rank with confidence. DFT often gives a metal weak moments that the real one lacks, so this one's may not be real.", "Spin–orbit coupling takes the ground state's largest spin moment from 0.29 to 0.17 μB."]}, "run_times": {"this_property": ["Our DFT code, r²SCAN single point with density of states (16 atoms, 180 k-points, 1,120-point k-mesh for the density of states, spin-polarised): 7.6 min on 16 vCPUs (AMD EPYC)."]}}